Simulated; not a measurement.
{"formula": "Ti2Se", "space_group": "Pnma", "property": "phonon spectrum", "method": {"name": "harmonic phonons by finite displacements in r²SCAN", "program": "The DFT code for the forces and phonopy 4.13 for the interpolation, with our own scripts for the force constants and sums", "known_error": "In our tests on crystals that r²SCAN makes metals without moments, the entropy at 298 K was typically 2% from the measured one and at worst 13% too low (13 crystals), the highest optical frequency at Γ, without any longitudinal shift, typically 4% and at worst 14% (14), and the zone's boundary wasn't tested."}, "notes": ["The force constants are from frozen waves at 8 distinct wavevectors, on a superlattice that is at least 6 Å across. The softest waves were calculated again with more k-points.", "The electrons are smeared by 0.15 eV, which weakens any anomaly that comes from the Fermi surface.", "On a superlattice under 10 Å across the displacements may be off by 5% or more, since it has few of the long waves on which they rest.", "The sums over the modes are given whether or not the crystal survives to each temperature, and leave out anharmonicity, thermal expansion and the electrons' part.", "The k-points can move a metal's low modes far: in our tests a denser mesh raised one by half in one metal, and made a large imaginary one real in another.", "An instability that the Fermi surface causes between the calculated wavevectors could be missed, as could a weak one to a uniform strain.", "The Debye temperature is that of a Debye spectrum with the same mean frequency, and can lie far from the usual one, which rests on the sound waves.", "The dispersion's lines are in the reciprocal axes of the conventional cell, and run from Γ up to the wave that doubles the primitive cell. A point with * is interpolated, which is least sure for the lowest branches, and can make a real mode imaginary. On a superlattice under 10 Å across, a low mode with * can be off by half or more, as one was in our test of HfVGe. Only the lowest and the highest modes are listed, and … stands for the rest.", "Wavevectors q are in the reciprocal axes of the conventional cell.", "The remaining notes are on the crystal's structure and ground state.", "A real form can lie above another if it is made at high pressure or temperature. DFT can also misrank two forms, as r²SCAN puts rutile above anatase, and hcp Co above bcc."], "values": {"has_imaginary_modes": false, "highest_frequency_cm-1": 327, "optical_frequencies_at_gamma_cm-1": [62, 66, 71, 73, 94, 103, 103, 107, 110, 112, 112, 114, 119, 122, 125, 126, 128, 129, 132, 134, 137, 140, 141, 142, 144, 144, 152, 165, 166, 168, 170, 171, 177, 178, 181, 184, 185, 190, 191, 193, 193, 201, 201, 205, 206, 206, 209, 211, 212, 216, 219, 220, 223, 224, 225, 226, 228, 230, 232, 232, 234, 237, 237, 238, 241, 242, 245, 247, 248, 250, 250, 252, 252, 252, 252, 254, 255, 256, 257, 261, 263, 264, 266, 266, 267, 270, 272, 274, 274, 285, 289, 290, 293, 293, 295, 296, 298, 303, 304, 304, 311, 319, 322, 322, 327], "frequencies_at_zone_boundary_cm-1": {"q = (1/2, 0, 0)": [33, 33, 37, 37, 56, 56, 91, 91, 104, 104, 104, 104, 110, 110, 115, 115, 118, 118, 132, 132, 134, 134, 135, 135, 142, 142, 144, 144, 158, 158, 159, 159, 169, 169, 172, 172, 177, 177, 187, 187, 189, 189, 193, 193, 198, 198, 205, 205, 206, 206, 215, 215, 220, 220, 221, 221, 224, 224, 228, 228, 231, 231, 233, 233, 235, 235, 240, 240, 244, 244, 247, 247, 248, 248, 251, 251, 254, 254, 256, 256, 257, 257, 261, 261, 263, 263, 269, 269, 271, 271, 272, 272, 287, 287, 291, 291, 293, 293, 297, 297, 303, 303, 309, 309, 319, 319, 326, 326], "q = (0, 0, 1/2)": [60, 60, 66, 66, 79, 79, 82, 82, 92, 92, 96, 96, 102, 102, 110, 110, 125, 125, 132, 132, 134, 134, 139, 139, 143, 143, 146, 146, 149, 149, 158, 158, 161, 161, 171, 171, 177, 177, 180, 180, 193, 193, 194, 194, 199, 199, 207, 207, 212, 212, 215, 215, 219, 219, 221, 221, 224, 224, 227, 227, 227, 227, 231, 231, 234, 234, 240, 240, 242, 242, 245, 245, 250, 250, 251, 251, 254, 254, 255, 255, 257, 257, 261, 261, 262, 262, 269, 269, 269, 269, 275, 275, 282, 282, 294, 294, 296, 296, 297, 297, 302, 302, 310, 310, 321, 321, 326, 326], "q = (1/2, 0, 1/2)": [66, 66, 66, 66, 74, 74, 76, 76, 90, 90, 108, 108, 113, 113, 113, 113, 116, 116, 122, 122, 128, 128, 134, 134, 144, 144, 150, 150, 153, 153, 161, 161, 166, 166, 166, 166, 176, 176, 183, 183, 191, 191, 193, 193, 199, 199, 206, 206, 211, 211, 214, 214, 220, 220, 220, 220, 222, 222, 229, 229, 230, 230, 231, 231, 234, 234, 239, 239, 244, 244, 246, 246, 248, 248, 251, 251, 253, 253, 254, 254, 257, 257, 261, 261, 266, 266, 267, 267, 268, 268, 276, 276, 281, 281, 294, 294, 297, 297, 297, 297, 302, 302, 309, 309, 322, 322, 325, 325], "q = (0, 1/2, 0)": [122, 122, 126, 126, 128, 128, 129, 129, 137, 137, 140, 140, 140, 140, 144, 144, 154, 154, 154, 154, 155, 155, 158, 158, 163, 163, 163, 163, 170, 170, 173, 173, 175, 175, 177, 177, 185, 185, 186, 186, 192, 192, 193, 193, 201, 201, 205, 205, 211, 211, 212, 212, 218, 218, 220, 220, 224, 224, 225, 225, 229, 229, 232, 232, 236, 236, 237, 237, 240, 240, 240, 240, 247, 247, 248, 248, 250, 250, 254, 254, 263, 263, 268, 268, 270, 270, 271, 271, 276, 276, 277, 277, 279, 279, 280, 280, 287, 287, 291, 291, 309, 309, 309, 309, 326, 326, 326, 326], "q = (0, 1/2, 1/2)": [123, 123, 126, 126, 129, 129, 130, 130, 139, 139, 139, 139, 141, 141, 143, 143, 154, 154, 155, 155, 156, 156, 158, 158, 159, 159, 161, 161, 167, 167, 168, 168, 176, 176, 178, 178, 187, 187, 190, 190, 194, 194, 198, 198, 203, 203, 206, 206, 210, 210, 211, 211, 220, 220, 221, 221, 224, 224, 224, 224, 226, 226, 227, 227, 234, 234, 236, 236, 240, 240, 240, 240, 247, 247, 247, 247, 249, 249, 252, 252, 264, 264, 267, 267, 274, 274, 274, 274, 275, 275, 276, 276, 281, 281, 282, 282, 294, 294, 297, 297, 302, 302, 302, 302, 327, 327, 327, 327], "q = (1/2, 1/2, 0)": [124, 124, 124, 124, 129, 129, 129, 129, 139, 139, 139, 139, 142, 142, 142, 142, 155, 155, 155, 155, 157, 157, 157, 157, 162, 162, 162, 162, 173, 173, 173, 173, 176, 176, 176, 176, 185, 185, 185, 185, 192, 192, 192, 192, 203, 203, 203, 203, 212, 212, 212, 212, 219, 219, 219, 219, 224, 224, 224, 224, 231, 231, 231, 231, 236, 236, 236, 236, 240, 240, 240, 240, 246, 246, 246, 246, 253, 253, 253, 253, 265, 265, 265, 265, 270, 270, 270, 270, 277, 277, 277, 277, 279, 279, 279, 279, 289, 289, 289, 289, 309, 309, 309, 309, 326, 326, 326, 326], "q = (1/2, 1/2, 1/2)": [124, 124, 124, 124, 129, 129, 129, 129, 139, 139, 139, 139, 142, 142, 142, 142, 154, 154, 154, 154, 157, 157, 157, 157, 161, 161, 161, 161, 168, 168, 168, 168, 176, 176, 176, 176, 190, 190, 190, 190, 196, 196, 196, 196, 204, 204, 204, 204, 211, 211, 211, 211, 220, 220, 220, 220, 223, 223, 223, 223, 229, 229, 229, 229, 234, 234, 234, 234, 241, 241, 241, 241, 245, 245, 245, 245, 252, 252, 252, 252, 266, 266, 266, 266, 274, 274, 274, 274, 275, 275, 275, 275, 281, 281, 281, 281, 296, 296, 296, 296, 302, 302, 302, 302, 327, 327, 327, 327]}, "dispersion_cm-1": {"(ζ, 0, 0)": {"ζ = 0": [0, 0, 0, 62, 66, 71, 73, 94, 103, 103, 107, 110, 112, 113, 114, 119, 122, "…", 311, 319, 322, 323, 327], "ζ = 1/4*": [17, 18, 28, 49, 55, 78, 80, 89, 101, 103, 106, 109, 112, 113, 115, "…", 310, 319, 320, 324, 327], "ζ = 1/2": [33, 33, 37, 37, 56, 56, 91, 91, 104, 104, 104, 104, 110, 110, 115, 115, 118, 118, 131, 131, 134, 134, 135, 135, 142, 142, 144, 144, 158, 158, "…", 297, 297, 303, 303, 309, 309, 319, 319, 326, 326]}, "(0, ζ, 0)": {"ζ = 0": [0, 0, 0, 62, 66, 71, 73, 94, 103, 103, 107, 110, 112, 113, 114, 119, 122, "…", 311, 319, 322, 323, 327], "ζ = 1/4*": [88, 89, 95, 102, 106, 107, 116, 118, 121, 123, 127, 127, 129, 132, 134, "…", 314, 316, 322, 323, 325], "ζ = 1/2": [122, 122, 126, 126, 128, 128, 129, 129, 137, 137, 140, 140, 140, 140, 144, 144, 154, 154, 154, 154, 155, 155, 158, 158, 163, 163, 163, 163, 170, 170, "…", 291, 291, 309, 309, 309, 309, 326, 326, 326, 326]}, "(0, 0, ζ)": {"ζ = 0": [0, 0, 0, 62, 66, 71, 73, 94, 103, 103, 107, 110, 112, 113, 114, 119, 122, "…", 311, 319, 322, 323, 327], "ζ = 1/4*": [31, 34, 53, 66, 68, 78, 79, 85, 96, 97, 101, 105, 107, 111, 113, "…", 311, 320, 322, 323, 327], "ζ = 1/2": [60, 60, 66, 66, 79, 79, 82, 82, 92, 92, 96, 96, 102, 102, 110, 110, 125, 125, 132, 132, 134, 134, 139, 139, 143, 143, 146, 146, 149, 149, "…", 297, 297, 302, 302, 310, 310, 321, 321, 326, 326]}}, "density_of_states": {"bin_width_cm-1": 20, "percent_of_modes": [0, 0, 0, 1, 2, 4, 9, 9, 8, 7, 10, 13, 11, 11, 7, 4, 3]}, "mean_frequency_cm-1": 210, "mean_frequency_by_element_cm-1": {"Ti": 221, "Se": 190}, "debye_temperature_of_the_mean_frequency_K": 404, "widest_gap_cm-1": 0, "zero_point_energy_meV_per_atom": 39.1, "vibrational_free_energy_meV_per_atom": {"50 K": 39, "100 K": 37, "200 K": 24, "298 K": 1, "600 K": -113, "1000 K": -322}, "vibrational_entropy_J_per_K_mol_atoms": {"50 K": 1.2, "100 K": 6.6, "200 K": 18.4, "298 K": 27.1, "600 K": 43.7, "1000 K": 56.2}, "isochoric_heat_capacity_J_per_K_mol_atoms": {"50 K": 3.7, "100 K": 12.6, "200 K": 20.5, "298 K": 22.8, "600 K": 24.4, "1000 K": 24.7}, "isochoric_specific_heat_at_298_K_J_per_g_K": 0.391, "mean_on_site_force_constant_N_per_m": {"Ti": 147, "Se": 189}, "rms_displacement_along_one_axis_at_298_K_Å": {"Ti": 0.07, "Se": 0.065}, "rms_displacement_along_one_axis_at_0_K_Å": {"Ti": 0.042, "Se": 0.036}, "rms_displacement_by_axis_at_298_K_Å": {"Ti": {"a": 0.07, "b": 0.071, "c": 0.068}, "Se": {"a": 0.066, "b": 0.063, "c": 0.067}}}, "structure": {"cell": {"a": 17.785, "b": 3.46, "c": 9.491}, "sites": [["Ti", "4c", 0.0132, 0.25, 0.1106], ["Ti", "4c", 0.1068, 0.25, 0.8477], ["Ti", "4c", 0.1595, 0.25, 0.5389], ["Ti", "4c", 0.2724, 0.25, 0.2522], ["Ti", "4c", 0.3547, 0.25, 0.5802], ["Ti", "4c", 0.4688, 0.25, 0.888], ["Se", "4c", 0.1278, 0.25, 0.2796], ["Se", "4c", 0.2383, 0.25, 0.9672], ["Se", "4c", 0.4251, 0.25, 0.1593]], "relaxed_in": "r²SCAN", "starting_structure": "a calculated one from the Materials Project"}, "ground_state": {"method": "r²SCAN", "program": "dft", "energy_above_hull_meV_per_atom": 6, "magnetic_order": "none"}, "notes_on_the_results": {"notes": ["The zone's boundary is listed only where a wave doubles the cell. The softest mode there has 55% of its kinetic energy on Ti and 45% on Se, and moves the atoms mostly along c.", "The spectrum has no gap wider than 6 cm⁻¹.", "The remaining notes are on the crystal's structure and ground state.", "The crystal lies 6 meV per atom above another structure of this formula, a measured one (COD 8103791) in space group Pnnm."]}, "run_times": {"this_property": ["r²SCAN single point, 168 runs: from 32 s (36 atoms, 80 k-points) to 6.3 min (72 atoms, 40 k-points) on 16 vCPUs, summing to 9.1 h.", "phonopy, phonon spectrum and thermal properties from given force constants (36 atoms): 3 s on 4 vCPUs (AMD EPYC).", "phonopy, phonon density of states from given force constants (36 atoms): 2 s on 4 vCPUs (AMD EPYC).", "phonopy, phonon dispersion from given force constants (36 atoms): 2 s on 4 vCPUs (AMD EPYC).", "Together these used 146 vCPU-hours."]}}